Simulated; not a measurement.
{"compound": "Ir(C6H8)(C5H4Me)", "formula": "C12H15Ir", "g_per_mol": 351.5, "ligands_with_charges_guessed_from_their_bond_lengths": {"C6H8": "C1=CCCC=C1, bound by 4 C", "C5H4Me": "Cc1cc[cH-]c1, bound by 5 C"}, "crystal": "The start is a measured structure (at 173 K, Hämäläinen et al., 2010, doi:10.1039/c0jm00486c; COD 7212915). As it's used here, it's in P2_1/c and is made of molecules, with 4 C12H15Ir in a primitive cell.", "method": "Plane-wave PAW DFT in VASP 6.6.1, at 520 eV, without spin–orbit coupling. rev-vdW-DF2 relaxed the crystal, with its cell and in its starting symmetry unless a mode at Γ proved clearly unstable, and the free molecule. r²SCAN-D4, r²SCAN+rVV10 and, in all but the dearest crystals, PBE0-D4 are single points on those structures. The compound is taken to stay this crystal and to evaporate whole: melting, other crystal forms, the loss of a ligand and decomposition weren't calculated, so a value doesn't show that it can be sublimed. Each molecule is in a cube that keeps it over 9 Å from its images, with a dipole correction. The crystal's k-mesh is 3×3×1 for its energies, in a primitive cell of 5.7×6.2×27.2 Å, and repeats over at least 10.5 Å for its relaxation. PBE0's exact exchange is cut off at 7 Å in both phases. No larger or smaller molecule was tried in the vapour. Every method shares rev-vdW-DF2's harmonic vibrations. The crystal has no thermal expansion or disorder, which overstates the entropy of sublimation and the pressure. The gas is ideal, with one conformer and any mirror image. Above its melting point the real pressure is the liquid's, which is lower. The vibrations come from finite differences, of 0.015 Å in the gas and 0.015 Å in the crystal, in a cell of 448 atoms at one k-point, with Phonopy and no dipole–dipole correction. Imaginary modes count as real, and none as under 8 cm⁻¹. By our own approximation, each group that can turn has a weak further spring, so that its entropy tends to a free rotor's and doesn't grow without limit.", "known_errors": ["In a check against measurements, rev-vdW-DF2 met our marks for enthalpies and temperatures, but missed our mark for changes between like compounds. They're mostly halides, carbonyls, cyclopentadienyls and β-diketonates, with no amide or alkoxide. Some vibrations, single points and gases' shapes were redone after its first scores.", "On 69 measured crystals the enthalpy's mean error was 13% in rev-vdW-DF2, 13% in r²SCAN-D4, 19% in r²SCAN+rVV10 and 11% in PBE0-D4, with biases of +8%, +3%, +17% and +3%. Part of that is the measurements', as two of one compound differ by 13% on average, in the 39 that have several. In rev-vdW-DF2 the change between 92 like pairs was off by 14 kJ/mol (81% of its mean size), with the right sign in 40 of the 53 changes of 10 kJ/mol or more.", "On 29, the kelvins at which a measured pressure is reached were off by 8%, 12%, 8% and 12%, in that order of methods, and the pressures by a mean 1.0, 1.6, 1.0 and 1.7 powers of ten. For the 16 metal-organics, hypothetical packings included, log10 of the calculated pressure over the measured one averaged +1.2, +1.9, +0.1 and +2.4, and 9 M(acac)3's entropies of sublimation were 12 to 20% too high, which r²SCAN+rVV10's high enthalpies offset.", "Hypothetical packings were off by 24% in 25 enthalpies and 15% in 6 temperatures, in rev-vdW-DF2. The worst temperature, ZrBr4's, was off by -44%.", "A second DFT program, our DFT code, repeated 44 early crystals' static energies on the same structures. It differed by a mean 1.5% in r²SCAN+rVV10, but was always lower in rev-vdW-DF2: by 4 to 7% for compounds with carbon, and by up to 18% for halides.", "In small crystals, 680 eV (six tested) or finer grids (five) moved the static energies by 0.6% at most. Another 3 Å on the least vacuum and the mesh's least repeat (eleven) moved them by up to 0.3%, or 2% in SbI3. A larger cell for the vibrations moved six crystals' entropies by up to 1.6%, and their lowest optical modes by up to 7%, but in 39 whose first cell had forces of over 0.04 eV/Å it moved the entropy by up to 6%, and in 17 of those a low mode by 10 to 58%. ", "For a random 30 early molecules of over 35 atoms, a longer search of the gas's shapes, from another seed, gained at most 0.6 kJ/mol (0.3% of the static energy). "], "spin": {"net_unpaired_electrons": "0", "about": "No other spin of the crystal's own molecule was calculated."}, "sublimation": [{"change": "Ir(C6H8)(C5H4Me), crystal → Ir(C6H8)(C5H4Me), gas", "static_energy_kJ_per_mol": {"rev-vdW-DF2": 101.9, "r²SCAN-D4": 95.9, "r²SCAN+rVV10": 108.3, "PBE0-D4": 94.5, "range": "13.8 kJ/mol, 14% of their mean size"}, "enthalpy_at_298_K_kJ_per_mol": {"rev-vdW-DF2": 96.3, "r²SCAN-D4": 90.2, "r²SCAN+rVV10": 102.6, "PBE0-D4": 88.9, "range": "13.7 kJ/mol, 14% of their mean size"}, "entropy_at_298_K_and_1_bar_J_per_mol_K": 221, "zero_point_change_kJ_per_mol": -4.2}], "vapour_pressure_over_the_crystal": {"°C": [25, 75, 125], "log10_Pa": {"r²SCAN-D4": [0.8, 3.0, 4.7], "r²SCAN+rVV10": [-1.4, 1.2, 3.1], "PBE0-D4": [1.0, 3.2, 4.9]}, "K_at_which_it_is_133_Pa_(1_Torr)": {"rev-vdW-DF2": 349, "r²SCAN-D4": 327, "r²SCAN+rVV10": 372, "PBE0-D4": 322, "range": "50 K, 15% of their mean size"}}, "parts_of_the_first_static_energy_kJ_per_mol": {"parting_the_rigid_molecules_in_rev-vdW-DF2": 102.7, "their_relaxing_in_the_gas_in_rev-vdW-DF2": -0.8, "the_D4_term_of_r²SCAN-D4": 62.0, "the_D4_term_of_PBE0-D4": 104.6}, "in_rev-vdW-DF2": {"mean_bonds_Å": {"measured": {"Ir–C": 2.189}, "relaxed_crystal": {"Ir–C": 2.197}, "gas": {"Ir–C": 2.192}}, "crystal": {"density_g_per_cm3": 2.431, "short_contacts_between_molecules_Å": {"C···H": 2.74, "H···H": 2.27, "C···C": 3.54, "Ir···C": 4.24}, "lowest_optical_modes_at_Γ_cm-1": "18 20 22 25 29 32 35 37 51 63 63 67", "space_group": "P2_1/c", "hall_symbol": "-P 2ybc", "cell_Å_and_degrees": [5.737, 27.185, 7.89, 90.0, 128.712, 90.0], "fractional_sites": "Ir 0.1364 0.1323 0.8046; C 0.1946 0.1547 0.2427; C 0.9278 0.0246 0.7488; C 0.7675 0.0434 0.5163; C 0.1955 0.0570 0.9093; C 0.9340 0.0873 0.5191; C 0.4026 0.0695 0.8693; C 0.2567 0.0862 0.6512; C 0.9188 0.2055 0.6998; C 0.2331 0.2147 0.8281; C 0.8630 0.1822 0.8360; C 0.3749 0.1962 0.0421; C 0.1486 0.1755 0.0483; H 0.1641 0.1835 0.3266; H 0.4216 0.1397 0.3605; H 0.0320 0.1253 0.1948; H 0.7753 0.0246 0.7891; H 0.0015 0.9859 0.7656; H 0.7475 0.0140 0.4104; H 0.5368 0.0545 0.4422; H 0.2940 0.0517 0.0799; H 0.8152 0.1068 0.3634; H 0.6457 0.0701 0.9932; H 0.3841 0.1001 0.6012; H 0.7506 0.2157 0.5303; H 0.3417 0.2320 0.7694; H 0.6470 0.1723 0.7914; H 0.6140 0.1967 0.1770"}, "gas": {"Ir(C6H8)(C5H4Me)": {"search": "The learned potential OrbMol-v2 relaxed 24 shaken starts, with any groups turned, and no other isomer tried. DFT relaxed the shape that it has in the crystal's start, and the potential's lowest. They ended within 0.3 kJ/mol. One ring was then turned halfway to its next atom and it was relaxed again, which gained under 0.3 kJ/mol, if anything.", "ligand_atoms_at_bonding_distance": "Ir has 9 C", "dipole_D": 0.96, "symmetry_within_0.3_Å": {"symmetry_number": 1, "is_chiral": true}, "lowest_modes_cm-1": "33 94 106 125 162 202 251 295 313 353 384 405", "structure_Å": "Ir 0.072 0.034 -0.175; C -2.723 -1.643 0.441; C 0.260 1.347 2.598; C 1.724 1.128 2.176; C -0.635 1.339 1.370; C 1.808 0.973 0.666; C -0.263 2.105 0.198; C 1.104 1.899 -0.197; C 0.740 -1.874 -1.059; C 0.033 -1.191 -2.104; C -0.184 -2.135 0.018; C -1.313 -0.996 -1.667; C -1.457 -1.560 -0.352; H -3.274 -2.568 0.198; H -3.385 -0.792 0.225; H -2.514 -1.649 1.521; H -0.070 0.551 3.286; H 0.141 2.302 3.145; H 2.363 1.971 2.503; H 2.135 0.223 2.651; H -1.710 1.291 1.584; H 2.777 0.621 0.293; H -0.959 2.693 -0.404; H 1.512 2.322 -1.117; H 1.784 -2.174 -1.088; H 0.456 -0.859 -3.048; H 0.023 -2.694 0.928; H -2.102 -0.493 -2.223"}}}, "run_times": ["r²SCAN single point on a molecule, to choose its spin, in VASP (28 atoms): 49 s on 16 vCPUs (AMD EPYC).", "rev-vdW-DF2 relaxation of a crystal and its cell in VASP (112 atoms): 1,372 s on 16 vCPUs (AMD EPYC).", "rev-vdW-DF2 force constants of a crystal by finite differences in VASP, 21 runs (448 atoms): 2,610 to 29,751 s each on 32 vCPUs (AMD EPYC, Intel Xeon).", "phonons and free energies from the force constants, in Phonopy (112 atoms): 6 s on 4 vCPUs (AMD EPYC).", "single points on a crystal, up to r²SCAN+rVV10, in VASP (112 atoms): 621 s on 16 vCPUs (AMD EPYC).", "single points on a crystal, up to PBE0, in VASP (112 atoms): 5,029 s on 32 vCPUs (AMD EPYC).", "rev-vdW-DF2 single point on a molecule in its crystal's shape, in VASP (28 atoms): 66 s on 16 vCPUs (Intel Xeon).", "a search of a molecule's shapes, with the learned potential OrbMol-v2 (28 atoms): 80 s on 8 vCPUs (AMD EPYC).", "rev-vdW-DF2 relaxation of a molecule in VASP, 3 runs (28 atoms): 750 to 841 s each on 16 vCPUs (AMD EPYC, Intel Xeon).", "rev-vdW-DF2 force constants of a molecule by finite differences in VASP, 3 runs (28 atoms): 1,375 to 1,800 s each on 16 vCPUs (AMD EPYC, Intel Xeon).", "single points on a molecule, up to r²SCAN+rVV10, in VASP (28 atoms): 145 s on 16 vCPUs (Intel Xeon).", "single points on a molecule, up to PBE0, in VASP (28 atoms): 412 s on 16 vCPUs (AMD EPYC)."]}